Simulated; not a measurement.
{"material": "amorphous SiO₂/largely crystalline HfO₂ with an oxide layer of 75% Mo and 25% Pb", "family": "dipole layers between amorphous silica and largely crystalline hafnia", "design": {"dopant": "Mo", "codopant": "Pb", "share": 25}, "added_cations_1e14_per_cm2": {"Mo": 5.44, "Pb": 1.81}, "method": "Learned potentials made this structure. NEP89 quenched the two films, and PET-MAD relaxed them, and then, with every mass set to 25 u, melted the middle of the stack at 5000 K, held it at 3200 K for 4.5 ps, cooled it to 1400 K in 9 ps and then to 100 K, and relaxed it. r²SCAN at 500 eV (PAW, Γ point, dipole correction) then relaxed it for up to 12 steps, towards 0.12 eV/Å. Atoms tagged 0 stayed where the potentials put them, and those tagged 2 moved as one body. The undoped stacks' and crystalline oxides' values were calculated beforehand in the DFT code, with the same PAW files. A threshold shift is the vacuum step of a blank, which is the same stack with a layer of HfO₂, less this stack's.", "check_against_measurements": "This method missed its check: for six elements, differences between mean shifts were 0.32 V off, where 0.25 was allowed and predicting no change gives 0.44. That supports a large change's direction, and not its size. The other quantities are unchecked. No measured shift was compared for Mo. No measured shift was compared for Pb.", "limits": "There is no silicon channel, gate metal or fixed charge, and the layer was put at the interface by hand. The potentials have no explicit long-range electrostatics. PET-MAD's energies favour large dipoles more than r²SCAN's do, so it probably exaggerates differences between layers. The slab's free faces can set its gap. The melt's height is fixed by an assumed volume for each oxide, which the added thickness mostly repeats.", "note": "This is one small glass. Its step scatters from glass to glass by 0.6 to 1.2 V, depending on the layer, so only the mean of many is a prediction. A state's shares are as the DFT code divides it among the atoms, and another division would give other shares.", "zero_of_the_shifts": "The blank only adds HfO₂ to HfO₂, which should shift nothing, yet its vacuum step lies 0.26 ± 0.05 V from that of the stack with no layer, for an unknown cause. So the zero of these shifts is unsure by about that much, and those from the blank were mostly more negative than the measured ones.", "threshold_shift_of_all_cells_V": {"mean": -0.467, "standard_error": 0.072, "cells": 124, "mean_from_the_stack_with_no_layer": -0.209}, "r2SCAN": {"vacuum_step_hafnia_less_silica_eV": -1.434, "slab_gap_eV": 2.82, "highest_filled_state_shares": {"O": 0.95, "Si": 0.0, "Hf": 0.05, "Mo": 0.0, "Pb": 0.0}, "lowest_empty_state_shares": {"O": 0.37, "Si": 0.01, "Hf": 0.0, "Mo": 0.59, "Pb": 0.03}, "threshold_shift_V": -0.226, "largest_force_left_eV_per_angstrom": 0.39, "dopants": {"Mo": {"effective_coordination_number": 3.88, "oxygen_bond_angstrom": 1.771, "share_of_its_oxygens_on_Si": 0.17, "share_of_its_oxygens_on_Hf": 0.33}, "Pb": {"effective_coordination_number": 4.84, "oxygen_bond_angstrom": 2.511, "share_of_its_oxygens_on_Si": 0.1, "share_of_its_oxygens_on_Hf": 0.1}}, "Si_O_Si_bridges": 46, "oxygens_on_one_Si": 4, "O_O_bonds": 0}, "structure_from_the_learned_potentials": {"cell_angstrom": [10.5, 10.5, 30.0], "elements": "O O O O O O Si O O O O Si O Si O O O O O O Si Si O O O Si O O Si Si O O Si O O O Si Si O O O Si O Si O Si O O O O O Si Si Si O O Si Si O Si O Si O Si O O O Si O O O Si O Hf Hf O O Hf O Hf Hf O O Hf O O Hf O O O O O Hf Hf Hf O O O O O O Hf O Hf O O O Hf O Hf O Hf Hf Hf O O Hf O O O O O O Hf O O O O O O O O Hf O O O Hf Hf O O Hf Hf O O O Mo O O Mo O O Pb O Pb O O O O O O O O Mo Mo O O O Mo O Mo O O", "tags": "0111001010010010101010111001010000101100101101000110011100100100110111011222112211222222211111112221222212221112211111212111122211211221212221111111111111111111111111111111", "positions_angstrom": [[5.513, 0.102, 5.366], [9.68, 0.682, 9.749], [0.051, 6.443, 12.008], [6.225, 7.128, 10.196], [1.048, 9.253, 6.13], [4.401, 6.578, 8.254], [4.32, 3.512, 9.454], [0.268, 1.223, 5.325], [7.23, 2.348, 10.996], [9.171, 1.807, 7.311], [7.974, 6.078, 5.197], [4.192, 2.022, 13.208], [6.774, 4.021, 6.175], [9.333, 6.546, 7.939], [8.246, 0.044, 12.134], [2.059, 8.61, 8.444], [9.697, 8.774, 10.957], [5.366, 3.629, 8.257], [9.411, 6.705, 9.531], [2.837, 3.448, 8.817], [5.125, 7.692, 9.179], [8.251, 4.642, 5.976], [4.383, 4.759, 10.489], [8.041, 6.92, 11.934], [4.235, 3.598, 12.819], [6.03, 10.327, 8.38], [4.247, 4.987, 6.212], [6.27, 0.18, 9.943], [10.263, 1.562, 8.464], [2.529, 8.813, 9.964], [8.074, 7.434, 7.384], [4.642, 2.486, 5.958], [9.298, 1.867, 5.691], [9.106, 3.44, 5.254], [0.361, 0.398, 12.082], [2.879, 0.58, 5.865], [5.93, 1.428, 10.939], [1.526, 6.172, 11.392], [4.71, 0.629, 7.84], [7.489, 8.835, 5.27], [8.845, 4.6, 10.894], [4.408, 0.924, 6.25], [1.861, 7.637, 10.821], [1.806, 0.945, 11.602], [7.22, 0.104, 7.327], [4.208, 5.035, 12.072], [5.75, 8.758, 8.143], [9.016, 5.047, 7.365], [2.831, 7.26, 6.309], [1.722, 2.416, 10.948], [2.313, 10.303, 10.552], [1.318, 0.357, 6.246], [1.547, 7.996, 7.036], [1.508, 3.494, 9.76], [2.756, 5.744, 12.383], [1.382, 5.006, 10.288], [7.268, 7.373, 5.951], [4.265, 6.544, 6.632], [6.176, 8.554, 12.614], [5.257, 3.793, 6.644], [1.049, 0.831, 7.782], [6.456, 7.171, 11.804], [5.643, 7.14, 5.99], [7.098, 10.354, 5.715], [4.642, 2.175, 10.304], [4.108, 8.531, 10.11], [0.276, 7.023, 7.319], [9.595, 10.367, 11.192], [5.37, 6.109, 12.457], [0.206, 3.036, 8.953], [8.124, 0.929, 5.053], [9.396, 7.169, 11.084], [2.572, 2.841, 17.439], [0.494, 1.834, 24.516], [0.495, 7.089, 24.514], [5.747, 2.988, 24.938], [9.17, 9.984, 21.138], [5.95, 3.631, 19.293], [9.248, 8.239, 24.939], [9.246, 9.674, 23.41], [0.449, 0.712, 20.739], [3.983, 9.886, 19.387], [2.24, 8.237, 24.94], [7.494, 7.091, 24.519], [7.494, 0.585, 22.93], [3.994, 0.585, 22.928], [2.245, 4.423, 23.418], [5.745, 8.238, 24.947], [9.245, 5.797, 24.888], [5.832, 4.679, 21.154], [5.528, 1.993, 20.611], [2.242, 7.203, 21.188], [5.703, 8.565, 19.586], [2.377, 8.607, 19.757], [7.416, 0.887, 20.772], [0.58, 9.62, 19.417], [7.498, 3.311, 23.123], [3.995, 5.836, 22.932], [0.498, 5.828, 22.935], [7.272, 10.007, 19.325], [0.496, 3.302, 23.125], [3.994, 7.087, 24.519], [5.742, 0.547, 24.884], [2.244, 9.672, 23.409], [2.393, 1.884, 20.647], [0.495, 8.552, 23.116], [2.248, 5.795, 24.889], [5.746, 4.428, 23.413], [3.529, 0.253, 16.848], [4.034, 0.712, 20.888], [7.469, 7.524, 19.296], [5.744, 9.676, 23.415], [9.248, 4.426, 23.417], [7.598, 6.146, 20.784], [5.808, 8.135, 17.469], [9.292, 4.725, 21.302], [2.05, 3.433, 19.423], [5.737, 9.947, 21.318], [2.243, 2.984, 24.946], [8.376, 0.698, 14.898], [3.995, 3.31, 23.128], [5.635, 5.142, 17.679], [2.188, 4.636, 21.237], [4.025, 5.916, 20.79], [9.072, 2.897, 16.856], [9.244, 0.544, 24.883], [3.996, 8.559, 23.13], [0.494, 0.578, 22.931], [4.963, 6.661, 15.265], [7.687, 4.777, 19.305], [7.494, 5.837, 22.935], [9.485, 7.274, 20.631], [9.013, 8.907, 19.288], [9.245, 2.986, 24.943], [5.743, 5.796, 24.887], [8.449, 8.549, 14.288], [7.495, 1.841, 24.512], [0.553, 6.028, 20.808], [7.494, 8.559, 23.128], [2.243, 0.542, 24.881], [3.994, 1.837, 24.514], [9.251, 3.364, 19.678], [2.241, 9.946, 21.334], [0.465, 5.746, 16.249], [0.415, 4.642, 19.286], [7.544, 9.874, 13.825], [4.29, 2.058, 14.833], [9.561, 7.991, 17.458], [6.032, 6.552, 16.682], [7.402, 4.318, 13.337], [5.436, 1.184, 12.503], [4.335, 8.482, 14.053], [1.726, 8.29, 16.34], [9.106, 4.667, 15.115], [1.274, 7.026, 18.86], [9.701, 2.914, 12.918], [5.757, 7.167, 21.077], [0.361, 2.107, 19.227], [3.982, 7.329, 19.318], [2.855, 1.165, 12.834], [9.193, 0.104, 17.726], [7.565, 2.291, 19.264], [3.87, 1.886, 16.655], [8.305, 3.495, 12.064], [3.925, 4.302, 19.439], [5.242, 2.299, 17.683], [0.557, 1.131, 15.906], [0.64, 7.237, 17.139], [9.232, 1.966, 21.142], [9.437, 1.199, 16.39], [7.66, 6.26, 16.094], [6.038, 9.876, 14.762]]}, "structure_after_r2SCAN": {"cell_angstrom": [10.5, 10.5, 30.0], "elements": "O O O O O O Si O O O O Si O Si O O O O O O Si Si O O O Si O O Si Si O O Si O O O Si Si O O O Si O Si O Si O O O O O Si Si Si O O Si Si O Si O Si O Si O O O Si O O O Si O Hf Hf O O Hf O Hf Hf O O Hf O O Hf O O O O O Hf Hf Hf O O O O O O Hf O Hf O O O Hf O Hf O Hf Hf Hf O O Hf O O O O O O Hf O O O O O O O O Hf O O O Hf Hf O O Hf Hf O O O Mo O O Mo O O Pb O Pb O O O O O O O O Mo Mo O O O Mo O Mo O O", "tags": "0111001010010010101010111001010000101100101101000110011100100100110111011222112211222222211111112221222212221112211111212111122211211221212221111111111111111111111111111111", "positions_angstrom": [[5.513, 0.102, 5.366], [9.697, 0.685, 9.756], [0.101, 6.468, 12.014], [6.24, 7.089, 10.161], [1.048, 9.253, 6.13], [4.401, 6.578, 8.254], [4.319, 3.515, 9.45], [0.268, 1.223, 5.325], [7.288, 2.392, 10.81], [9.171, 1.807, 7.311], [7.974, 6.078, 5.197], [4.277, 1.978, 13.09], [6.774, 4.021, 6.175], [9.333, 6.546, 7.939], [8.279, 0.072, 12.121], [2.059, 8.61, 8.444], [9.667, 8.752, 10.943], [5.366, 3.629, 8.257], [9.423, 6.66, 9.532], [2.837, 3.448, 8.817], [5.136, 7.688, 9.172], [8.251, 4.642, 5.976], [4.389, 4.756, 10.489], [8.066, 6.788, 11.878], [4.266, 3.568, 12.801], [6.03, 10.327, 8.38], [4.247, 4.987, 6.212], [6.304, 0.162, 9.929], [10.263, 1.562, 8.464], [2.559, 8.818, 9.951], [8.074, 7.434, 7.384], [4.642, 2.486, 5.958], [9.298, 1.867, 5.691], [9.106, 3.44, 5.254], [0.416, 0.341, 12.057], [2.879, 0.58, 5.865], [5.998, 1.451, 10.86], [1.569, 6.187, 11.393], [4.71, 0.629, 7.84], [7.489, 8.835, 5.27], [9.167, 4.473, 10.94], [4.408, 0.924, 6.25], [1.898, 7.659, 10.834], [1.834, 0.935, 11.554], [7.22, 0.104, 7.327], [4.235, 5.022, 12.078], [5.75, 8.758, 8.143], [9.016, 5.047, 7.365], [2.831, 7.26, 6.309], [1.697, 2.428, 10.954], [2.338, 10.329, 10.471], [1.318, 0.357, 6.246], [1.547, 7.996, 7.036], [1.508, 3.506, 9.758], [2.79, 5.741, 12.393], [1.422, 5.023, 10.284], [7.268, 7.373, 5.951], [4.265, 6.544, 6.632], [6.278, 8.539, 12.513], [5.257, 3.793, 6.644], [1.049, 0.831, 7.782], [6.498, 7.116, 11.762], [5.643, 7.14, 5.99], [7.098, 10.354, 5.715], [4.665, 2.175, 10.289], [4.134, 8.53, 10.109], [0.276, 7.023, 7.319], [9.618, 10.349, 11.191], [5.415, 6.084, 12.448], [0.216, 3.04, 8.938], [8.124, 0.929, 5.053], [9.427, 7.139, 11.081], [2.861, 1.933, 17.15], [0.813, 0.937, 24.107], [0.814, 6.192, 24.105], [6.066, 2.09, 24.528], [9.489, 9.066, 20.72], [6.275, 2.761, 18.917], [9.567, 7.342, 24.53], [9.564, 8.777, 23.001], [0.772, -0.209, 20.345], [4.272, 9.022, 18.947], [2.558, 7.34, 24.531], [7.813, 6.193, 24.11], [7.813, -0.312, 22.52], [4.313, -0.312, 22.518], [2.564, 3.526, 23.008], [6.064, 7.341, 24.537], [9.564, 4.899, 24.478], [6.168, 3.794, 20.746], [5.837, 1.104, 20.237], [2.52, 6.293, 20.7], [6.02, 7.71, 19.205], [2.689, 7.716, 19.298], [7.73, 0.01, 20.373], [0.895, 8.714, 19.0], [7.817, 2.414, 22.713], [4.313, 4.939, 22.523], [0.816, 4.93, 22.525], [7.582, 9.134, 18.932], [0.815, 2.405, 22.716], [4.313, 6.19, 24.109], [6.06, -0.35, 24.475], [2.562, 8.775, 23.0], [2.726, 0.998, 20.338], [0.813, 7.654, 22.707], [2.566, 4.897, 24.479], [6.065, 3.53, 23.004], [3.712, -0.571, 16.208], [4.349, -0.184, 20.486], [7.759, 6.641, 18.834], [6.063, 8.778, 23.006], [9.567, 3.528, 23.007], [7.925, 5.261, 20.354], [5.95, 7.472, 17.091], [9.61, 3.84, 20.891], [2.38, 2.544, 19.119], [6.037, 9.049, 20.912], [2.561, 2.087, 24.536], [8.498, 0.455, 14.868], [4.314, 2.413, 22.719], [5.997, 4.306, 17.316], [2.509, 3.75, 20.861], [4.347, 5.04, 20.383], [9.622, 2.166, 16.968], [9.562, -0.353, 24.474], [4.314, 7.661, 22.72], [0.813, -0.319, 22.522], [4.762, 5.904, 15.181], [8.025, 3.896, 18.889], [7.812, 4.94, 22.526], [9.811, 6.374, 20.14], [9.316, 8.035, 18.834], [9.564, 2.089, 24.533], [6.062, 4.899, 24.478], [8.43, 8.384, 14.169], [7.814, 0.944, 24.103], [0.836, 5.121, 20.421], [7.813, 7.662, 22.719], [2.562, -0.355, 24.472], [4.312, 0.94, 24.104], [9.584, 2.451, 19.2], [2.565, 9.022, 20.913], [0.597, 4.928, 15.68], [0.771, 3.768, 18.896], [7.48, 9.673, 13.691], [4.454, 1.883, 14.707], [9.893, 7.143, 16.986], [6.082, 5.829, 16.369], [7.406, 4.19, 13.14], [5.564, 1.198, 12.425], [4.244, 8.093, 14.485], [2.02, 7.427, 15.657], [9.006, 3.843, 15.133], [1.66, 6.167, 18.215], [9.668, 2.708, 13.048], [6.083, 6.272, 20.668], [0.751, 1.196, 18.882], [4.314, 6.435, 18.911], [2.938, 1.131, 12.74], [9.504, -0.78, 17.372], [7.851, 1.409, 18.88], [4.168, 1.084, 16.333], [8.42, 3.37, 11.983], [4.248, 3.422, 19.056], [5.543, 1.335, 17.393], [0.783, 0.334, 15.506], [0.943, 6.403, 16.558], [9.551, 1.05, 20.692], [9.751, 0.511, 16.204], [7.597, 5.787, 15.52], [6.078, 9.797, 14.74]]}, "run_times": ["melt and quench of 2 cells with the learned potential PET-MAD, 64 runs (172 atoms): 2,298 to 9,386 s each on 4 vCPUs (AMD EPYC, Intel Xeon).", "r²SCAN relaxation, 128 runs (172 atoms): 112 to 1,208 s each on 16 vCPUs (AMD EPYC, Intel Xeon).", "HSE06 single point, 4 runs (172 atoms): 526 to 946 s each on 16 vCPUs (AMD EPYC, Intel Xeon)."]}